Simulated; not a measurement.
{"formula": "Nb12PtSn3", "space_group": "Pmmm", "property": "plasma frequency and Fermi velocity", "method": {"name": "r²SCAN", "program": "The DFT code and BoltzTraP2 26.3.1", "known_error": "In our tests on 28 metals, its plasma frequencies missed the measured ones by 13% in the median and were mostly too high, most of all in the magnets Fe and FeSn, at 1.7 and 2.6 times the measured."}, "notes": ["BoltzTraP2 interpolated the bands from 2197 irreducible k-points. The sums over the Fermi surface are at 300 K, without spin–orbit coupling. The plasma frequency is Drude's, unscreened. All electrons are taken to have one mean free path λ, which isn't calculated. Correlations that make electrons heavier are left out."], "values": {"plasma_frequency_eV": 2.19, "rms_fermi_velocity_1e5_m_per_s": 1.81, "resistivity_times_mean_free_path_1e-16_ohm_m2": 20.8, "lowest_plasma_frequency_eV": 1.77, "highest_plasma_frequency_eV": 2.39, "resistivity_times_mean_free_path_along_best_axis_1e-16_ohm_m2": 18.1, "resistivity_times_mean_free_path_along_worst_axis_1e-16_ohm_m2": 28.6}, "structure": {"cell": {"a": 5.24, "b": 5.272, "c": 10.587}, "sites": [["Nb", "2m", 0, 0.2564, 0], ["Nb", "2n", 0, 0.2428, 0.5], ["Nb", "2s", 0.5, 0, 0.1168], ["Nb", "2s", 0.5, 0, 0.3703], ["Nb", "4x", 0.2519, 0.5, 0.2446], ["Pt", "1f", 0.5, 0.5, 0], ["Sn", "1h", 0.5, 0.5, 0.5], ["Sn", "2q", 0, 0, 0.2504]], "relaxed_in": "r²SCAN", "starting_structure": "a calculated one, made by putting other elements into a structure from the Materials Project or the Crystallography Open Database and relaxing it with the learned potential PET-OMat"}, "ground_state": {"method": "r²SCAN", "program": "dft", "energy_above_hull_meV_per_atom": 10, "magnetic_order": "none"}, "notes_on_the_results": {"notes": ["The plasma frequency is 2.39 eV along a, 2.35 along b and 1.77 along c, with a root mean square of 2.19. On their own k-mesh, these sums have 1.03 states per eV and atom at the Fermi level.", "The resistivity times λ is 18.1 × 10⁻¹⁶ Ω m² along a, 18.5 along b and 28.6 along c, with a harmonic mean of 20.8."]}, "run_times": {"this_property": ["r²SCAN single point with band energies, 11 runs (16 atoms, 168 k-points): from 17 s (bands at 60 k-points) to 60 s (bands at 733 k-points) on 16 vCPUs (AMD EPYC), summing to 7.8 min.", "BoltzTraP2, band interpolation and Boltzmann transport, 5 runs (16 atoms): from 3 s (13 bands, 60 irreducible k-points) to 24 s (14 bands, 2,197 irreducible k-points) on 4 vCPUs (Intel Xeon), summing to 40 s.", "Together these used 2.1 vCPU-hours."]}}